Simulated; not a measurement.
{"material": "amorphous Ge₂₄Sn₈Te₆₈", "family": "selector and phase-change alloys", "design": {"base": "Te", "second": "Ge", "second_percent": 24, "third": "Sn", "third_percent": 8, "fourth": null, "fourth_percent": 0}, "nominal_atomic_percent": {"Ge": 24.0, "Sn": 8.0, "Te": 68.0}, "method": "One cell of this glass, which learned potentials quenched from the melt and DFT then relaxed. One cell's values scatter about the glass's. The melts were cooled under a load, which was chosen to bring six trial glasses near their measured densities. So fast a quench leaves more disorder than a real glass has, and the composition may really crystallise or unmix. VASP then calculated the cells in r²SCAN+rVV10 at one k-point, without spin. A cell counts as relaxed if no force is over 0.15 eV/Å. A learned potential proposes how the ions follow a strain or a field, and directions in which it slides are pinned. That can leave one cell's modulus a fifth too high. The moduli are Voigt's averages, an upper bound. Neighbours are counted within 0.4 Å of the sum of their covalent radii but not across four-membered rings, and their means are over the atoms. The mean bond length averages each kind of bond's median. The formation energy is from the elements' crystals and molecules, whose runs had their own cutoff and k-meshes, with no correction. The electrons' responses are plain r²SCAN's. The spectrum is of independent electrons on a finer mesh, with the empty bands raised by HSE06's shift. Tauc's line is fitted where α is 100,000 to 400,000 per cm. The index is at 1550 nm, from that spectrum alone. The index leaves out the defects' absorption, below the Tauc gap or under 0.25 eV in r²SCAN. A nearly gapless cell's index can be a fifth from the others'.", "check_against_measurements": {"summary": "Against measurements on chalcogenide films and glasses, this method's mean error, and its root-mean-square error in a change, were: density 3% low and 4% (32 cases, and 1 with no value); Young's modulus 14% low and 20% (32 cases); index 7% high and 11% (18 cases); dielectric constant κ 4% high and 24% (8 cases, and 2 with no value); Tauc gap 22% low and 29% (27 cases). Over amorphous materials of all sorts, they were 1% high and 2% for 50 bond lengths, and 1% high and 13% for 53 coordination numbers. Between like materials the Tauc gap did no better than predicting no change. There were too few cases to judge dielectric constant κ. No formation energy or thermal conductivity was compared.", "properties": {"density": {"bar": "met", "least_change_taken_as_resolved": "10%"}, "Young's modulus": {"bar": "missed, with an error in a change of 20%, against a bar of 13% and 44% for predicting no change", "least_change_taken_as_resolved": "22%"}, "refractive index": {"bar": "missed, with an error in a change of 11%, against a bar of 3.5% and 22% for predicting no change", "least_change_taken_as_resolved": "13%"}, "mean bond length": {"bar": "missed, with an error in a change of 2.7% among films, against a bar of 2% and 22% for predicting no change", "least_change_taken_as_resolved": "4%"}, "mean coordination number": {"bar": "missed, with an error in a change of 13% (15% among films), against a bar of 10% and 69% for predicting no change", "least_change_taken_as_resolved": "17%"}}, "failed": {"Tauc gap, between like materials": "an error in a change of 29%, against a bar of 9% and 24% for predicting no change"}}, "atoms_in_the_cell": {"Ge": 24, "Sn": 8, "Te": 68}, "density_g_per_cm3": 5.696, "youngs_modulus_gpa": 26.888, "mean_coordination": 2.7, "mean_bond_length_angstrom": 2.754, "formation_energy_ev_per_atom": 0.014, "refractive_index": 4.845, "tauc_gap_ev": 0.291, "bulk_modulus_gpa": 20.16, "shear_modulus_gpa": 10.522, "hse06_gap_between_levels_at_gamma_ev": 0.341, "failures": ["It gave no response to a field. Its gap in r²SCAN is under 0.25 eV, which is too narrow for a finite field."], "structure_from_the_learned_potential": {"cubic_cell_side_angstrom": 14.863, "positions_angstrom": {"Ge": [[0.163, 12.998, 13.763], [6.733, 11.766, 12.076], [4.899, 1.422, 10.822], [12.289, 0.538, 11.373], [2.954, 6.136, 9.629], [5.429, 12.093, 8.77], [5.4, 3.174, 2.134], [11.343, 1.339, 8.183], [8.943, 1.231, 2.227], [1.328, 4.882, 13.012], [3.852, 14.176, 12.046], [14.12, 14.435, 4.864], [9.194, 13.855, 10.445], [10.941, 8.27, 9.236], [4.981, 12.139, 4.171], [9.912, 8.402, 5.499], [9.283, 3.972, 5.792], [14.196, 7.093, 2.091], [11.169, 6.409, 0.152], [5.498, 4.824, 13.52], [1.321, 6.31, 5.901], [12.491, 14.557, 1.417], [9.708, 13.029, 14.578], [12.581, 12.753, 8.738]], "Sn": [[10.62, 12.412, 3.82], [5.749, 14.727, 6.378], [6.915, 7.951, 8.42], [13.208, 8.058, 12.182], [2.261, 5.194, 2.214], [2.65, 0.826, 4.791], [12.242, 4.738, 9.566], [8.942, 6.542, 12.165]], "Te": [[5.088, 5.719, 7.955], [0.622, 8.782, 6.382], [10.069, 14.201, 7.101], [11.88, 3.381, 6.631], [8.461, 1.161, 5.525], [12.222, 11.996, 1.32], [7.611, 14.144, 12.764], [12.57, 8.603, 0.242], [2.607, 11.672, 5.195], [2.478, 8.706, 8.811], [5.103, 14.616, 3.484], [6.693, 0.146, 9.177], [6.312, 4.218, 10.175], [0.048, 10.565, 11.959], [0.007, 4.536, 0.349], [2.914, 2.338, 2.195], [10.609, 0.805, 14.779], [14.824, 5.037, 4.134], [3.474, 3.262, 13.008], [0.177, 1.675, 6.008], [7.789, 6.953, 5.774], [11.966, 6.826, 5.294], [5.633, 11.018, 1.892], [5.428, 6.97, 12.0], [3.789, 6.303, 4.895], [4.719, 9.738, 7.415], [0.067, 0.458, 0.896], [9.53, 9.498, 3.156], [1.312, 7.411, 12.419], [7.739, 3.662, 12.768], [8.681, 6.911, 0.262], [7.507, 10.013, 13.889], [2.995, 13.601, 7.216], [7.7, 2.752, 8.111], [11.58, 12.971, 11.868], [13.696, 0.458, 9.084], [1.779, 8.168, 1.216], [4.213, 11.599, 11.326], [10.378, 10.099, 7.431], [9.283, 4.328, 3.04], [6.886, 11.913, 5.975], [11.909, 0.571, 3.789], [13.4, 2.096, 13.167], [6.717, 8.867, 3.347], [11.668, 5.404, 12.616], [9.608, 6.047, 8.991], [2.323, 11.92, 0.1], [11.796, 4.453, 1.822], [1.283, 14.485, 11.848], [6.33, 3.474, 4.531], [7.936, 11.223, 9.834], [14.762, 11.308, 9.31], [4.243, 2.494, 6.667], [0.058, 3.419, 11.202], [0.948, 13.568, 2.992], [4.22, 13.894, 14.661], [5.354, 5.62, 1.156], [13.652, 12.264, 6.17], [10.52, 9.323, 11.578], [8.363, 13.353, 2.199], [6.773, 1.628, 0.604], [10.199, 1.93, 10.506], [1.177, 4.841, 7.999], [5.013, 8.813, 14.072], [13.44, 8.876, 4.178], [13.41, 7.429, 9.21], [2.899, 1.471, 8.997], [3.403, 8.681, 3.461]]}}, "structure_relaxed_by_dft": {"cubic_cell_side_angstrom": 14.91, "positions_angstrom": {"Ge": [[0.126, 13.016, 13.772], [6.868, 11.755, 12.062], [4.935, 1.336, 10.836], [12.353, 0.617, 11.421], [3.025, 6.141, 9.745], [5.524, 11.976, 8.717], [5.39, 3.179, 2.123], [11.288, 1.332, 8.135], [8.994, 1.152, 2.184], [1.4, 4.853, 13.154], [3.882, 14.123, 11.975], [14.043, 14.552, 4.859], [9.326, 13.907, 10.483], [11.02, 8.311, 9.254], [5.06, 12.203, 4.125], [9.904, 8.426, 5.475], [9.265, 3.87, 5.839], [14.306, 7.119, 2.136], [11.249, 6.375, 0.19], [5.533, 4.836, 13.611], [1.352, 6.397, 6.024], [12.477, 14.605, 1.393], [9.77, 13.024, 14.56], [12.544, 12.8, 8.824]], "Sn": [[10.59, 12.498, 3.846], [5.711, 14.8, 6.402], [6.958, 7.876, 8.584], [13.285, 8.136, 12.214], [2.305, 5.214, 2.299], [2.555, 0.76, 4.836], [12.396, 4.719, 9.427], [8.856, 6.753, 12.247]], "Te": [[5.086, 5.695, 7.972], [0.561, 8.89, 6.386], [9.95, 14.25, 7.018], [11.88, 3.368, 6.55], [8.319, 1.158, 5.38], [12.228, 12.04, 1.311], [7.697, 14.187, 12.753], [12.763, 8.535, 0.238], [2.729, 11.632, 5.146], [2.577, 8.748, 8.94], [5.039, 14.72, 3.489], [6.669, 14.875, 9.196], [6.483, 4.233, 10.201], [0.132, 10.608, 11.937], [0.038, 4.542, 0.44], [2.903, 2.323, 2.218], [10.609, 0.747, 14.731], [0.019, 5.089, 4.209], [3.55, 3.222, 13.089], [0.145, 1.723, 6.039], [7.817, 6.963, 5.919], [11.921, 6.852, 5.024], [5.683, 11.029, 1.892], [5.142, 7.034, 12.189], [3.839, 6.42, 5.087], [4.787, 9.603, 7.46], [0.016, 0.457, 0.859], [9.366, 9.649, 3.228], [1.277, 7.356, 12.425], [7.852, 3.814, 12.85], [8.782, 6.951, 0.381], [7.673, 9.943, 13.814], [3.021, 13.585, 7.213], [7.717, 2.68, 8.247], [11.697, 13.075, 11.962], [13.673, 0.52, 9.094], [1.766, 8.201, 1.184], [4.349, 11.52, 11.302], [10.467, 10.098, 7.391], [9.341, 4.385, 3.138], [6.971, 12.109, 5.949], [11.823, 0.647, 3.742], [13.396, 2.193, 13.255], [6.555, 8.876, 3.469], [11.629, 5.606, 12.606], [9.749, 6.047, 9.119], [2.325, 11.999, 0.07], [11.814, 4.339, 1.777], [1.311, 14.522, 11.879], [6.293, 3.487, 4.521], [8.077, 11.294, 9.785], [14.767, 11.397, 9.29], [4.147, 2.487, 6.668], [0.045, 3.483, 11.341], [0.811, 13.61, 2.971], [4.286, 13.911, 14.586], [5.363, 5.648, 1.195], [13.614, 12.391, 6.226], [10.709, 9.511, 11.561], [8.397, 13.398, 2.13], [6.743, 1.57, 0.659], [10.242, 1.967, 10.531], [1.203, 4.886, 8.103], [5.163, 8.889, 14.279], [13.551, 8.964, 4.236], [13.497, 7.474, 9.268], [2.906, 1.419, 9.013], [3.296, 8.683, 3.517]]}}, "run_times": ["melt and quench on a learned NEP in LAMMPS, and an anneal on PET-MAD-S 1.6, 6 runs (100 atoms): 1,312 to 1,496 s each on 4 vCPUs (AMD EPYC).", "r²SCAN+rVV10 relaxation in VASP, 6 runs (100 atoms): 696 to 3,464 s each on 16 vCPUs (AMD EPYC, Intel Xeon).", "r²SCAN response to a field in VASP, with no result, 3 runs: 91 to 8,518 s each on 16 vCPUs (AMD EPYC).", "r²SCAN+rVV10 elastic constants in VASP, 6 runs (100 atoms): 749 to 1,378 s each on 16 vCPUs (AMD EPYC, Intel Xeon).", "HSE06 levels in VASP, 4 runs (100 atoms): 212 to 261 s each on 16 vCPUs (AMD EPYC).", "r²SCAN optical spectrum in VASP, 4 runs (100 atoms): 432 to 802 s each on 16 vCPUs (AMD EPYC, Intel Xeon).", "r²SCAN response to a field in VASP (100 atoms): 3,619 s on 16 vCPUs (AMD EPYC).", "r²SCAN+rVV10 force constants in VASP (100 atoms): 664 s on 16 vCPUs (Intel Xeon)."]}